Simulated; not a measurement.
{"formula": "IrBr3Cl", "space_group": "Cc", "property": "electric field gradients and quadrupole couplings", "method": {"name": "r²SCAN+rVV10", "program": "dft", "known_error": "These runs use the DFT code's usual PAW data, as the ground state did."}, "notes": ["The gradients are for atoms at rest. Vzz is the tensor's principal value of largest size. A coupling is the size of eQVzz/h, for the isotope's tabulated quadrupole moment Q (Stone, IAEA, INDC(NDS)-0833, 2021). A site's number counts its element's sites in the structure's order.", "Spin–orbit coupling is left out, which can move the gradients at and beside Ir. In our tests it moved some heavy elements' by next to nothing, and Bi's in Bi₂Se₃ by over half.", "The gradients are those of the magnetic state, whose order, uneven filling of the orbitals or slight distortion can give a site a gradient or an asymmetry that the structure's symmetry forbids. Where it makes a site's atoms differ, the largest is given. An NQR line leaves out the hyperfine field of that order, which would split it.", "The gradient at Ir depends on how its open d shell is filled, which spin–orbit coupling, left out here, can change. In our tests on four salts of Fe with nearly degenerate d orbitals, the splittings were mostly 1.6 to 3 times too large.", "The remaining notes are on the crystal's structure and ground state.", "Without a U, r²SCAN+rVV10 can turn an insulating oxide or halide with moments into a metal.", "The magnetic orders were compared without spin–orbit coupling, which is strong on Ir, and can change which is lowest.", "r²SCAN+rVV10 can give a metal moments that are too large, or that the real one lacks, and can choose the wrong order."], "caution": "The crystal's structure or ground state is in some doubt; see the notes after the results.", "structure": {"cell": {"a": 7.163, "b": 14.078, "c": 6.296, "beta": 124.94}, "sites": [["Ir", "4a", 0, 0.0673, 0], ["Br", "4a", 0.229, 0.0639, 0.4821], ["Br", "4a", 0.2501, 0.1838, 0.0088], ["Br", "4a", 0.2663, 0.4382, 0.0172], ["Cl", "4a", 0.2625, 0.3217, 0.4878]], "relaxed_in": "r²SCAN+rVV10", "starting_structure": "a calculated one from the Alexandria database"}, "values": {"sites": {"Ir": {"Vzz_1e21_V_per_m2": -13.9, "asymmetry": 0.26, "Vzz_axis": "towards a neighbouring Br", "isotope": "191Ir", "quadrupole_coupling_size_MHz": 275, "highest_NQR_line_MHz": 139}, "Br1": {"Vzz_1e21_V_per_m2": -45.3, "asymmetry": 0.35, "isotope": "79Br", "quadrupole_coupling_size_MHz": 338, "highest_NQR_line_MHz": 173}, "Br2": {"Vzz_1e21_V_per_m2": 43.3, "asymmetry": 0.44, "isotope": "79Br", "quadrupole_coupling_size_MHz": 323, "highest_NQR_line_MHz": 167}, "Br3": {"Vzz_1e21_V_per_m2": -44.8, "asymmetry": 0.31, "isotope": "79Br", "quadrupole_coupling_size_MHz": 334, "highest_NQR_line_MHz": 170}, "Cl": {"Vzz_1e21_V_per_m2": 22.8, "asymmetry": 0.47, "isotope": "35Cl", "quadrupole_coupling_size_MHz": 45.0, "highest_NQR_line_MHz": 23.3}}}, "ground_state": {"method": "r²SCAN+rVV10", "program": "dft", "energy_above_hull_meV_per_atom": 50, "magnetic_order": "antiferromagnetic", "kind_of_order_is_decided_in_this_method": false}, "notes_on_the_results": {"notes": ["By Löwdin's projections in the DFT code, Ir's d orbitals hold 7.60 electrons, and dxy + dx²−y² − (dxz + dyz)/2 − dz² is −0.28, with z along the axis of Vzz. These counts move charge from anions to cations, so they compare only between sites with like neighbours, and to about 0.03 electron. A positive imbalance makes Vzz more positive, but uneven p orbitals, which aren't counted, often outweigh it.", "The gradient at Ir is less sure than the known error says.", "At Br1, Br2, Br3 and Cl, a coarser mesh of k-points may change the gradient by up to a quarter, or by 0.04 × 10²¹ V/m² where it is small.", "The remaining notes are on the crystal's structure and ground state.", "The magnetic order is undecided, since the lowest states are too close to rank with confidence."]}, "run_times": {"this_property": ["r²SCAN+rVV10 single point with electric field gradients (20 atoms, 400 k-points, spin-polarised): 8.1 min on 16 vCPUs (Intel Xeon).", "r²SCAN+rVV10 single point with electric field gradients on a coarser k-mesh as a check (20 atoms, 192 k-points, spin-polarised): 4.5 min on 16 vCPUs (Intel Xeon).", "r²SCAN+rVV10 single point (20 atoms, 192 k-points, spin-polarised): 9.4 min on 16 vCPUs (Intel Xeon).", "Together these used 5.9 vCPU-hours."]}}